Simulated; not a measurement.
{"formula": "NbFeSb", "space_group": "F-43m", "property": "phonon spectrum", "method": {"name": "harmonic phonons by finite displacements in r²SCAN", "program": "The DFT code for the forces and phonopy 4.13 for the interpolation, with our own scripts for the force constants and sums", "known_error": "In our tests of r²SCAN on insulators without moments, the highest optical frequency at Γ, without any longitudinal shift, was typically 1.3% from the measured one (91 crystals) and the entropy at 298 K 1.2% (62), with nine in ten within about 6 and 4%, but one soft polar mode was 30% too low."}, "notes": ["The force constants are from frozen waves at 8 distinct wavevectors, on a superlattice that is at least 16 Å across.", "The LO–TO splitting is from Born charges and ε∞ found by perturbation theory with r²SCAN.", "The optical frequencies at Γ are without the shift of the longitudinal modes.", "The sums over the modes are given whether or not the crystal survives to each temperature, and leave out anharmonicity and thermal expansion.", "An instability between the calculated wavevectors could be missed, as could a weak one to a uniform strain.", "The Debye temperature is that of a Debye spectrum with the same mean frequency, and can lie far from the usual one, which rests on the sound waves.", "The dispersion's lines are in the reciprocal axes of the conventional cell, and run from Γ up to the wave that doubles the primitive cell. A point with * is interpolated, which is least sure for the lowest branches, and can make a real mode imaginary. At ζ = 0 the longitudinal modes have their shift for that direction.", "The values leave out spin–orbit coupling."], "caution": "The crystal's structure or ground state is in some doubt; see the notes after the results.", "structure": {"cell": {"a": 5.925}, "sites": [["Nb", "4a", 0, 0, 0], ["Fe", "4c", 0.25, 0.25, 0.25], ["Sb", "4b", 0.5, 0.5, 0.5]], "relaxed_in": "r²SCAN", "starting_structure": "a calculated one from the Materials Project"}, "values": {"has_imaginary_modes": false, "highest_frequency_cm-1": 358, "optical_frequencies_at_gamma_cm-1": [209, 209, 209, 266, 266, 266], "highest_longitudinal_frequency_at_gamma_cm-1": 358, "frequencies_at_zone_boundary_cm-1": {"X": [104, 104, 111, 228, 228, 247, 247, 256, 327], "L": [142, 142, 184, 184, 189, 215, 256, 256, 314]}, "dispersion_cm-1": {"(ζ, 0, 0)": {"ζ = 0": [0, 0, 0, 209, 209, 211, 266, 266, 358], "ζ = 1/4*": [40, 40, 88, 201, 213, 213, 262, 262, 356], "ζ = 1/2": [73, 73, 161, 175, 223, 223, 255, 255, 350], "ζ = 3/4*": [95, 95, 131, 228, 229, 229, 248, 248, 338], "ζ = 1": [104, 104, 111, 228, 228, 247, 247, 256, 327]}, "(ζ, ζ, 0)": {"ζ = 0": [0, 0, 0, 209, 209, 211, 266, 266, 358], "ζ = 1/4*": [59, 74, 111, 200, 205, 218, 261, 264, 347], "ζ = 1/2": [100, 138, 175, 178, 194, 236, 257, 267, 315], "ζ = 3/4*": [110, 125, 135, 207, 230, 241, 250, 267, 306], "ζ = 1": [104, 104, 111, 228, 228, 247, 247, 256, 327]}, "(ζ, ζ, ζ)": {"ζ = 0": [0, 0, 0, 209, 209, 211, 266, 266, 358], "ζ = 1/8*": [42, 42, 70, 208, 208, 212, 265, 265, 354], "ζ = 1/4": [84, 84, 131, 204, 204, 212, 261, 261, 342], "ζ = 3/8*": [122, 122, 174, 194, 194, 212, 258, 258, 325], "ζ = 1/2": [142, 142, 184, 184, 189, 215, 256, 256, 314]}}, "density_of_states": {"bin_width_cm-1": 20, "percent_of_modes": [0, 0, 1, 2, 3, 10, 8, 5, 4, 8, 12, 11, 15, 9, 1, 5, 4, 2]}, "mean_frequency_cm-1": 205, "mean_frequency_by_element_cm-1": {"Nb": 192, "Fe": 255, "Sb": 168}, "debye_temperature_of_the_mean_frequency_K": 393, "widest_gap_cm-1": 21, "branch_groups": [{"branches": 8, "range_cm-1": [0, 275], "kinetic_energy_percent": {"Sb": 37, "Nb": 36, "Fe": 27}}, {"branches": 1, "range_cm-1": [296, 358], "kinetic_energy_percent": {"Fe": 86}}], "zero_point_energy_meV_per_atom": 38.1, "vibrational_free_energy_meV_per_atom": {"50 K": 38, "100 K": 36, "200 K": 22, "298 K": -3, "600 K": -119, "1000 K": -333}, "vibrational_entropy_J_per_K_mol_atoms": {"50 K": 1.6, "100 K": 7.4, "200 K": 19.3, "298 K": 28.0, "600 K": 44.7, "1000 K": 57.2}, "isochoric_heat_capacity_J_per_K_mol_atoms": {"50 K": 4.3, "100 K": 13.0, "200 K": 20.6, "298 K": 22.8, "600 K": 24.4, "1000 K": 24.7}, "isochoric_specific_heat_at_298_K_J_per_g_K": 0.253, "mean_on_site_force_constant_N_per_m": {"Nb": 220, "Fe": 227, "Sb": 227}, "rms_displacement_along_one_axis_at_298_K_Å": {"Nb": 0.059, "Fe": 0.059, "Sb": 0.059}, "rms_displacement_along_one_axis_at_0_K_Å": {"Nb": 0.033, "Fe": 0.036, "Sb": 0.031}}, "measured": ["Measured: Debye temperature 375 K (polycrystal, calorimetric, C/T vs T² fit below 11 K)."], "ground_state": {"method": "r²SCAN", "program": "dft", "energy_above_hull_meV_per_atom": 0, "magnetic_order": "none"}, "notes_on_the_results": {"notes": ["The zone's boundary is listed only where a wave doubles the cell. The softest mode there has 58% of its kinetic energy on Sb and 32% on Nb, and moves the atoms mostly across the wavevector. Sb moves furthest.", "The remaining notes are on the crystal's structure and ground state.", "Without spin–orbit coupling, a narrow gap in r²SCAN of a compound of Sb, Te, Hg or Tl can be too wide as well as too narrow."]}, "run_times": {"this_property": ["r²SCAN single point, 8 runs: from 7 s (3 atoms, 1,024 k-points) to 40 s (6 atoms, 512 k-points) on 4 vCPUs (AMD EPYC), summing to 3.9 min.", "r²SCAN single point, 16 runs (12 atoms, 256 k-points): 24 to 38 s each on 16 vCPUs (AMD EPYC), summing to 8.2 min.", "r²SCAN DFPT permittivity and Born charges with their ground state (3 atoms, 432 k-points, further k-points of its own for the field's response): 9 s on 4 vCPUs (AMD EPYC).", "phonopy, phonon spectrum and thermal properties from given force constants (3 atoms): 2 s on 4 vCPUs (AMD EPYC).", "phonopy, phonon density of states from given force constants (3 atoms): 3 s on 4 vCPUs (AMD EPYC).", "phonopy, phonon dispersion from given force constants (3 atoms): 2 s on 4 vCPUs (AMD EPYC).", "Together these used 2.5 vCPU-hours."]}}